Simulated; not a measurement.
{"formula": "Na2Ge3P3", "space_group": "C2/m", "property": "spin–orbit splittings at the band edges", "method": {"name": "r²SCAN with spin–orbit coupling", "program": "dft", "known_error": "In our tests on 11 semiconductors with no atom heavier than tellurium, r²SCAN's split-off energies were typically 5% under the measured ones (in Carrier and Wei, arXiv:cond-mat/0403409), while its gaps are usually too narrow, and its spin splittings have had only one test against measurement (Sakano et al., arXiv:1205.3005)."}, "notes": ["The bands, and so the gap, were made self-consistent with spin–orbit coupling, with no atom moved.", "The crystal has an inversion, which with time reversal keeps every level twofold, so no band's spins are split.", "Coordinates of k are in the reciprocal axes of the conventional cell.", "The remaining notes are on the crystal's structure and ground state.", "The gap in r²SCAN is typically 20 to 30% too narrow, by our tests."], "values": {"r²SCAN_gap_without_the_coupling_eV": 1.39, "r²SCAN_gap_with_the_coupling_eV": 1.39, "valence_top_at": "near k = (1, 0.06, 0)", "conduction_bottom_at": "near k = (0, 0.36, 0.5)", "valence_spin_splitting_meV": 0, "valence_spin_splitting_coefficient_α_eV_Å": 0, "conduction_spin_splitting_meV": 0, "conduction_spin_splitting_coefficient_α_eV_Å": 0}, "structure": {"cell": {"a": 17.614, "b": 3.615, "c": 11.374, "beta": 93.06}, "sites": [["Na", "4i", 0.1531, 0, 0.0345], ["Na", "4i", 0.1674, 0, 0.3608], ["Ge", "4i", 0.01, 0, 0.207], ["Ge", "4i", 0.0433, 0, 0.5885], ["Ge", "4i", 0.3273, 0, 0.2376], ["P", "4i", 0.2522, 0, 0.804], ["P", "4i", 0.373, 0, 0.4373], ["P", "4i", 0.4356, 0, 0.1288]], "relaxed_in": "r²SCAN", "starting_structure": "a calculated one from the Open Quantum Materials Database"}, "ground_state": {"method": "r²SCAN", "program": "dft", "energy_above_hull_meV_per_atom": 0, "magnetic_order": "none"}, "notes_on_the_results": {"notes": ["Without the coupling, neither edge is a threefold level that lies clear of the other bands, so no split-off energy is given."]}, "run_times": {"this_property": ["r²SCAN+SOC single point with band energies (16 atoms, 48 k-points, with a search for the band edges over many further k-points): 17 s on 16 vCPUs (AMD EPYC)."]}}